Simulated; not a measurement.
{"formula": "VCo5Al4", "space_group": "P4/mmm", "property": "magnetocrystalline anisotropy and orbital moments", "method": {"name": "r²SCAN with spin–orbit coupling, in the projected form, by second variation, summed by tetrahedra", "program": "dft", "known_error": "On 20 ferromagnetic metals in our tests, given their measured structures and orders, it had the measured easy direction for 16 and the anisotropy constant within a factor of two for 10, but another order can reverse its sign. r²SCAN has no unique form for spins that can tilt. On 60 random magnets with small cells, in the DFT code but with smearing, older PAW data and coarser k-meshes, the spin–orbit part in its multicollinear form, which we trust less, differed from the projected form's by a median of 21%, and had the other sign for 6. In the projected form, second variation came within 10% of self-consistent runs for 56 of the 58 of those that had both."}, "notes": ["The anisotropy is for 0 K, and includes the dipolar energy. We haven't tested the orbital moments against measurements.", "The remaining notes are on the crystal's structure and ground state.", "r²SCAN puts the magnetic metals Cr, Fe and Co too low in energy beside many of their compounds, so one that has been made can seem unstable, most of all where that element is among its competing phases.", "r²SCAN can give a metal moments that are too large, or that the real one lacks, and can choose the wrong order."], "caution": "The crystal's structure or ground state is in some doubt; see the notes after the results.", "values": {"anisotropy_constant_MJ_per_m3": 0.043, "anisotropy_energy_meV_per_magnetic_atom": 0.0063, "easy_axis": "c", "hard_axis": "b", "direction_is_clear_of_the_k_point_error": true, "orbital_moments_μB": {"spins along c": {"Co1": 0.02, "Co2": 0.041, "Co3": 0.022}, "spins along a": {"Co1": 0.022, "Co2": 0.041, "Co3": 0.024}}}, "structure": {"cell": {"a": 2.834, "c": 14.414}, "sites": [["V", "1a", 0, 0, 0], ["Co", "1d", 0.5, 0.5, 0.5], ["Co", "2h", 0.5, 0.5, 0.0985], ["Co", "2h", 0.5, 0.5, 0.3021], ["Al", "2g", 0, 0, 0.2036], ["Al", "2g", 0, 0, 0.4011]], "relaxed_in": "r²SCAN", "starting_structure": "a calculated one from the Alexandria database"}, "ground_state": {"method": "r²SCAN", "program": "dft", "energy_above_hull_meV_per_atom": 39, "magnetic_order": "antiferromagnetic", "kind_of_order_is_decided_in_this_method": false}, "notes_on_the_results": {"notes": ["In the calculated order, spins are opposed in half of the Co1–Co1 pairs at 2.83 Å and in half of the Co3–Co3 pairs at 2.83 Å. An element's sites are numbered as they come in the structure. The real crystal's pattern can be another.", "Spin–orbit coupling is added to the collinear state by second variation. In r²SCAN the spin moments within atomic spheres are Co1 ±0.60, Co2 ±1.26, Co3 ±0.67 μB.", "The easiest direction is c. Spins along a cost 0.0063 meV per magnetic atom more, and along b, the hardest, 0.0197. The barrier between the first two is K = 0.043 MJ/m³, to within about 0.005 from the k-points and how they are summed. The order has less symmetry than the crystal, and this is for the domain whose spins are reversed by the shortest step along b and kept by that along a.", "In meV per magnetic atom, the energy along a less that along c is made of +0.0101 from spin–orbit coupling in second variation with smearing, −0.0009 from removing the smearing and −0.0030 from the dipolar fields between the atoms (without a sample's shape). Half the change in each element's spin–orbit energy is V −0.0038, Co +0.0130, Al +0.0005. That splits what two elements cause together equally between them, and would add up to the first part if second order were exact.", "Orbital moments are means over a site's atoms, projected on orthogonalised (Löwdin) atomic orbitals, in second variation, and positive where parallel to the atom's spin.", "The dipolar part is summed over the spin density of the run without spin–orbit coupling. It leaves out each atom's field on itself, taking an atom to be all the points that lie nearest to it. With touching spheres as the atoms, it would be −0.0028 meV per magnetic atom, in place of −0.0030.", "In its projected form, r²SCAN sees the spin density only along the direction that is being tested, so a tilt of the spins away from that direction has no exchange field.", "The finest k-mesh has 1,440 points. The directions' energies are summed on it by tetrahedra, which have no smearing but converge more slowly with the k-mesh. The density, the spin and orbital moments and the elements' shares have a Gaussian smearing of 0.1 eV. The PAW data and the cutoff, of 561 eV, are the defaults of the DFT code.", "The remaining notes are on the crystal's structure and ground state.", "The magnetic order is undecided, since the lowest states are too close to rank with confidence.", "In its magnetic order, a distortion strains the crystal by up to 1.0%, which is averaged out in the structure that is given."]}, "run_times": {"this_property": ["r²SCAN single point (20 atoms, 180 k-points, spin-polarised): 82 s on 8 vCPUs (Intel Xeon).", "NumPy and SciPy, dipolar sum over the spin density: 15 s on 8 vCPUs (Intel Xeon).", "r²SCAN single point with force-theorem magnetic anisotropy, continued from the converged state, 2 runs (20 atoms, 180 k-points, spin-polarised): 2.9 min and 15 min (1,440-point k-mesh for the non-self-consistent bands) on 8 vCPUs (Intel Xeon).", "Together these used 2.6 vCPU-hours."]}}